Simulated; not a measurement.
{"formula": "Y3Al4Ge2", "space_group": "C2/m", "property": "optical response and colour of a metal", "method": {"name": "r²SCAN", "program": "dft", "known_error": "In our tests on 21 metals, its reflectance near 633 nm missed the measured one by 4 percentage points in the median, but by 19 to 28 in copper, TiN and AuAl₂, and in an earlier test by 38 in VN."}, "notes": ["The spectrum is that of independent particles, without local fields or spin–orbit coupling. The free electrons' damping isn't calculated, but taken as 0.1 eV. The transitions between bands are smeared by 0.1 eV, and their lifetimes, which would smooth peaks and dips, are left out.", "A reflectance is a flat surface's at normal incidence, and the colour is that of its mirror reflection in daylight. They and ε are means over polarisations. The film is free-standing and has that mean ε, and the sunlight is AM1.5G. The sphere is far smaller than the wavelength, and a value for a range is a mean over photon energy. The dip is the lowest clear local minimum from 390 to 750 nm, and its place is only rough.", "The lowest plasmon is taken as the first energy at which ε₁ rises through zero with an ε₂ under 2, or under 5 if that zero is sharp. The strongest peak of energy loss can lie far higher. Over 8 eV ε₁ often grazes zero, so the plasmon can be many eV wide, and another zero could have counted. Its energy hasn't been tested against measurement."], "caution": "The crystal's structure or ground state is in some doubt; see the notes after the results.", "structure": {"cell": {"a": 10.986, "b": 4.239, "c": 8.431, "beta": 103.43}, "sites": [["Y", "2a", 0, 0, 0], ["Y", "4i", 0.3321, 0, 0.3357], ["Al", "4i", 0.0472, 0, 0.3812], ["Al", "4i", 0.2713, 0, 0.9376], ["Ge", "4i", 0.3861, 0, 0.7197]], "relaxed_in": "r²SCAN", "starting_structure": "a calculated one from the Alexandria database"}, "values": {"unscreened_plasma_energy_of_free_electrons_eV": 3.6, "least_unscreened_plasma_energy_over_polarisations_eV": 3.08, "polarisation_of_plasmon_and_onset": "in the direction in which the crystal conducts best", "lowest_plasmon_eV": 14.72, "interband_onset_eV": null, "reflectance_percent": {"450 nm": 49, "550 nm": 54, "633 nm": 58, "650 nm": 58}, "permittivity_at_633_nm": {"ε1": -0.55, "ε2": 26}, "dip_in_reflectance": {"wavelength_nm": 420, "reflectance_percent": 48}, "interband_ε2": {"0.5 eV": 22, "0.75 eV": 18, "1 eV": 22, "1.25 eV": 28, "1.5 eV": 29, "2 eV": 24, "3 eV": 14, "5 eV": 8.0}, "plasmonic_quality_−ε1/ε2_at_633_nm": 0.02, "colour_CIELAB": {"L*": 79, "a*": 1, "b*": 5, "C*": 6}, "sunlight_absorbed_by_an_opaque_piece_percent": 45, "daylight_through_a_10_nm_film_percent": 22, "width_of_hyperbolic_range_eV": 0.0, "absorption_of_a_small_sphere_in_water_um2_per_um3": {"400 to 700 nm": 14, "700 to 1350 nm": 4.0}, "mean_interband_ε2_from_800_to_2500_nm": 23}, "ground_state": {"method": "r²SCAN", "program": "dft", "energy_above_hull_meV_per_atom": 59, "magnetic_order": "none"}, "notes_on_the_results": {"notes": ["The free electrons' plasma energy is 3.60 eV (4.0 at 30° from c, 3.7 along b and 3.1 at 43° from a). The plasmon is given for light polarised in the direction in which the crystal conducts best. That polarisation's ε₁ first rises through zero at 0.79 eV, but with an ε₂ of 22 that is too damped to count as a plasmon. The lowest zero that is sharp, or has little loss, is the plasmon at 14.72 eV.", "Up to 8 eV, the mean ε₂ of the transitions between bands has a local peak of 29 at 1.6 eV. For light polarised in the direction in which the crystal conducts best, the ε₂ of the transitions between bands is already over 1 at 0.3 eV, the lowest energy that is looked at, so no onset is given. A clear window, in which it stays under 1 just above the plasmon, is looked for only where the plasmon lies under 5 eV.", "At 633 nm, by axis, ε is −3.9 + 26i at 29° from c, −2.3 + 24i along b and 4.6 + 27i at 43° from a. Depending on the polarisation, the reflectance runs from 56 to 60%, a contrast of 4 points.", "The absorption of a small sphere of it in water has no strong, clear peak between 0.5 and 5 eV, but rises to 60 μm² per μm³ by 5 eV. The sphere's plasmon needs ε₁ near −3.5 and a small ε₂.", "From 1.79 eV to 3.68 eV, ε₁ is negative for one polarisation and positive for another, and that is the widest of several such stretches. But to count as hyperbolic it has to be larger in size than ε₂ in both, and no such range is 0.05 eV wide. Within that stretch it comes nearest at 3.08 eV, where ε is −3.6 + 14i at 35° from a and 3.7 + 15i along b.", "The remaining notes are on the crystal's structure and ground state.", "Another structure of this formula, one from Alexandria in space group P-62m, lies 21 meV per atom below the crystal."]}, "run_times": {"this_property": ["r²SCAN single point with independent-particle optics (9 atoms, 300 k-points, 107 bands, k·p interpolation between the k-points): 2.5 min on 4 vCPUs (Intel Xeon)."]}}